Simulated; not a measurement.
{"formula": "ZrAu3Al2", "space_group": "P6_3/mmc", "property": "electric field gradients and quadrupole couplings", "method": {"name": "r²SCAN", "program": "dft", "known_error": "These runs use's own PAW data, which differ from the ground state's."}, "notes": ["The gradients are for atoms at rest. Vzz is the tensor's principal value of largest size. A coupling is the size of eQVzz/h, for the isotope's tabulated quadrupole moment Q (Stone, IAEA, INDC(NDS)-0833, 2021). A site's number counts its element's sites in the structure's order.", "Spin–orbit coupling is left out, which can move the gradients at and beside Au. In our tests it moved some heavy elements' by next to nothing, and Bi's in Bi₂Se₃ by over half."], "caution": "Some of these results are doubtful; see the notes after them.", "structure": {"cell": {"a": 4.422, "c": 12.433}, "sites": [["Zr", "2b", 0, 0, 0.25], ["Au", "2a", 0, 0, 0], ["Au", "4f", "1/3", "2/3", 0.1344], ["Al", "4f", "1/3", "2/3", 0.5905]], "relaxed_in": "r²SCAN", "starting_structure": "a calculated one from the Alexandria database"}, "values": {"sites": {"Zr": {"Vzz_1e21_V_per_m2": -4.76, "asymmetry": 0.0, "isotope": "91Zr", "quadrupole_coupling_size_MHz": 20.3, "highest_NQR_line_MHz": 6.08}, "Au1": {"Vzz_1e21_V_per_m2": -14.6, "asymmetry": 0.0, "Vzz_axis": "along c (towards a neighbouring Zr)", "isotope": "197Au", "quadrupole_coupling_size_MHz": 193, "highest_NQR_line_MHz": 96.4}, "Au2": {"Vzz_1e21_V_per_m2": 9.63, "asymmetry": 0.0, "Vzz_axis": "along c (along its bonds to Al and Au)", "isotope": "197Au", "quadrupole_coupling_size_MHz": 127, "highest_NQR_line_MHz": 63.7}, "Al": {"Vzz_1e21_V_per_m2": 1.82, "asymmetry": 0.0, "isotope": "27Al", "quadrupole_coupling_size_MHz": 6.44, "highest_NQR_line_MHz": 1.93}}}, "ground_state": {"method": "r²SCAN", "program": "dft", "energy_above_hull_meV_per_atom": 49, "magnetic_order": "none"}, "notes_on_the_results": {"notes": ["By Löwdin's projections in the DFT code, Au1's d orbitals hold 9.62 electrons, and dxy + dx²−y² − (dxz + dyz)/2 − dz² is 0.00, with z along the axis of Vzz; Au2's d orbitals hold 9.55 electrons, and dxy + dx²−y² − (dxz + dyz)/2 − dz² is −0.01, with z along the axis of Vzz. These counts move charge from anions to cations, so they compare only between sites with like neighbours, and to about 0.03 electron. A positive imbalance makes Vzz more positive, but uneven p orbitals, which aren't counted, often outweigh it.", "The gradient at Au1 and Au2 is less sure than the known error says. Those of linear gold(I) were 11 to 38% too small, and those of square-planar gold(III) up to 1.9 mm/s off, most of all where the measured one is near zero.", "At Zr and Al, a coarser mesh of k-points may change the gradient by up to a quarter, or by 0.04 × 10²¹ V/m² where it is small."]}, "run_times": {"this_property": ["r²SCAN single point with electric field gradients (12 atoms, 1,125 k-points): 57 s on 4 vCPUs (Intel Xeon).", "r²SCAN single point with electric field gradients on a coarser k-mesh as a check (12 atoms, 484 k-points): 26 s on 4 vCPUs (Intel Xeon).", "r²SCAN single point (12 atoms, 484 k-points): 22 s on 4 vCPUs (AMD EPYC).", "Together these used 7.0 vCPU-minutes."]}}